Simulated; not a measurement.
{"formula": "Na3Tb2DyS6", "space_group": "C2/m", "property": "relaxed structure and formation energy", "method": {"name": "r²SCAN", "program": "our DFT code", "known_error": "On compounds of trivalent lanthanides with 4f in the core in our tests, it missed measured volumes by 1.5% and five formation enthalpies by 0.1 eV per atom on average. Its competing phases and elements may have used any of our builds. Put on one zero, their energies agreed within 0.13 meV per atom in nine of ten, but about one magnetic run in fifty ended in another state."}, "notes": ["A learned potential took the relaxation's first steps, and DFT finished it. No distortion of lower symmetry was looked for, except any that an order of spins or orbitals brings, so the crystal may be unstable against one.", "The hull is built from a list of measured and predicted phases of these elements, in the same method. Most of those were relaxed by a learned potential and then loosely by DFT, which in a few left the potential's cell as it was.", "A label such as Na1 counts that element's sites, in the structure's order.", "The formation energy is relative to bcc Na, hcp Tb (taken without spin, though weak 5d moments would lower that metal by about 20 meV per atom in r²SCAN with 4f frozen), hcp Dy (taken without spin, though weak 5d moments would lower that metal by about 20 meV per atom in r²SCAN with 4f frozen) and orthorhombic S₈.", "Our list of phases has no other structure of this formula, so none was compared.", "Tb and Dy are calculated as trivalent, with their 4f electrons held in the core, so those moments and levels are left out. Their PAW files are pslibrary's, regenerated with an added f projector that was set by agreement with VASP.", "Holding 4f in the core leaves false steps in formation energy from one lanthanide to the next. The energy above the hull mostly cancels these steps. A frozen 4f shell overstates the lanthanides' contraction. In our r²SCAN tests against measured cells, insulators' volumes were typically 2% too large with Pr or Nd and 1 to 2% too small with Dy to Tm, against 0.5% too large with Y, La or Lu.", "The gap in r²SCAN is usually too narrow, but the 4f levels that are left out, above all Pr's and Tb's, can really lie inside a wide gap, and make the real one narrower still."], "structure": {"cell": {"a": 6.899, "b": 11.951, "c": 7.008, "beta": 109.16}, "sites": [["Na", "2a", 0, 0, 0], ["Na", "4g", 0, 0.3333, 0], ["Tb", "4h", 0, 0.1667, 0.5], ["Dy", "2d", 0, 0.5, 0.5], ["S", "4i", 0.2442, 0, 0.7288], ["S", "8j", 0.2424, 0.334, 0.7289]], "relaxed_in": "r²SCAN", "before_relaxation": {"source": "a calculated one from the Alexandria database", "space_group": "C2/m", "cell": {"a": 6.925, "b": 11.994, "c": 7.071, "beta": 109.05}, "sites": [["Na", "2a", 0, 0, 0], ["Na", "4g", 0, 0.3334, 0], ["Tb", "4h", 0, 0.1667, 0.5], ["Dy", "2d", 0, 0.5, 0.5], ["S", "4i", 0.2435, 0, 0.7271], ["S", "8j", 0.2418, 0.3339, 0.7273]]}}, "values": {"formation_energy_eV_per_atom": -2.144, "energy_above_hull_meV_per_atom": 0, "band_gap_eV": 2.64, "gap_is_direct": false, "least_direct_gap_eV": 2.99, "density_g_per_cm3": 4.51, "volume_Å3_per_atom": 22.74, "magnetic_order_without_4f_moments": "none", "dimensions_of_bonding": 3, "is_polar": false, "nearest_neighbours_Å": {"Dy–S": 2.75, "Tb–S": 2.76, "Na–S": 2.91}, "neighbours": {"Na1": "6 S (4 at 2.91 and 2 at 2.92 Å) [NaS₆ octahedron, angles 86 to 94°]", "Na2": "6 S (4 at 2.91 and 2 at 2.92 Å) [NaS₆ octahedron, angles 86 to 94°]", "Tb": "6 S at 2.76 Å [TbS₆ octahedron]", "Dy": "6 S at 2.75 Å [DyS₆ octahedron]", "S1": "1 Dy at 2.75 Å, 2 Tb at 2.76 Å and 3 Na (2 at 2.91 and 1 at 2.92 Å)", "S2": "1 Dy at 2.75 Å, 2 Tb at 2.76 Å and 3 Na (2 at 2.91 and 1 at 2.92 Å)"}, "shortest_distances_of_other_pairs_Å": {"Na–Na": 3.98, "Tb–Dy": 3.98, "Tb–Tb": 3.98}, "lowest_mixture_of_other_formulas": [{"formula": "NaTbS2", "space_group": "R-3m", "share_of_atoms": 0.667, "formation_energy_eV_per_atom": -2.143, "structure_is_from": "the Materials Project"}, {"formula": "NaDyS2", "space_group": "R-3m", "share_of_atoms": 0.333, "formation_energy_eV_per_atom": -2.148, "structure_is_from": "the Materials Project"}], "energy_above_that_mixture_meV_per_atom": 0}, "notes_on_the_results": {"notes": ["Through its 6 S, each Na shares edges with 6 Na, 4 Tb and 2 Dy, and corners with 4 Tb and 2 Dy. Through its 6 S, Tb shares edges with 6 Na, 3 Tb and 3 Dy, and corners with 6 Na. Through its 6 S, Dy shares edges with 6 Na and 6 Tb, and corners with 6 Na.", "No moments survive from a start with parallel spins.", "The band gap is indirect, from Γ to the zone-boundary point k = (0.5, 0.5, −0.5). The least direct gap lies at a point near k = (0, 0.85, 0). Here k is in the reciprocal axes of the conventional cell."]}, "run_times": {"relaxation_and_ground_state": ["The learned potential PET-OMat, first guess at the structure, which DFT may not use (12 atoms): 7 s on 4 vCPUs (Intel Xeon).", "Our DFT code, r²SCAN single point, 2 runs (12 atoms): 21 s (32 k-points, spin-polarised) and 25 s (160 k-points) on 4 vCPUs (Intel Xeon).", "Our DFT code, r²SCAN relaxation (12 atoms, 32 k-points, 6 steps): 22 s on 4 vCPUs (Intel Xeon).", "Our DFT code, r²SCAN single point with band energies (12 atoms, 36 k-points, bands at 64 k-points): 7 s on 16 vCPUs (Intel Xeon).", "Our DFT code, r²SCAN single point with band energies, 2 runs (12 atoms, 36 k-points): 14 s (bands at 18 k-points) and 14 s (bands at 15 k-points) on 4 vCPUs (Intel Xeon).", "Together these used 8.7 vCPU-minutes."]}}